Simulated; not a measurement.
{"formula": "Ag3HfF7", "space_group": "Cm", "property": "surface energy and band edges", "of": {"face": "(0 0 1)", "terminations": ["F, with 2 Ag at 1.22 Å beneath it as cut", "2 F, with Ag at 0.75 Å beneath it as cut"]}, "method": {"name": "r²SCAN on a slab", "program": "dft"}, "notes": ["The cut parts a slightly buckled plane of atoms, and a face that ends in the whole plane can have very different values.", "The cut breaks 17.1 Ag–F (2.40 to 2.51 Å) and 3.4 Hf–F (2.08 Å) bonds per nm², for the two new faces together.", "The slab's two sides differ, so its energy and stress are their means, and any pair of numbers is in the order of the terminations.", "The slab is bare and stoichiometric. A learned potential (PET-OMat) chose its cut.", "The values leave out spin–orbit coupling.", "The remaining notes are on the crystal's structure and ground state.", "r²SCAN puts Cu's and Ag's filled d levels too high, so such a compound's gap is typically 1 to 2 eV too narrow, and can close."], "caution": "Some of these results are doubtful; see the notes after them.", "values": {"mean_surface_energy_J_per_m2": null, "ionisation_energy_eV": null, "electron_affinity_eV": null}, "structure": {"cell": {"a": 7.723, "b": 7.587, "c": 6.26, "beta": 119.99}, "sites": [["Ag", "2a", 0, 0, 0], ["Ag", "4b", 0.0086, 0.2142, 0.6043], ["Hf", "2a", 0.5547, 0, 0.1056], ["F", "2a", 0.3402, 0, 0.2049], ["F", "2a", 0.6288, 0, 0.8291], ["F", "2a", 0.8664, 0, 0.2779], ["F", "4b", 0.1432, 0.2883, 0.3343], ["F", "4b", 0.364, 0.1878, 0.8619]], "relaxed_in": "r²SCAN", "starting_structure": "a calculated one from the Alexandria database", "slab": {"atoms": 33, "thickness_A": 16.3, "surface_cell": {"a": 5.41, "b": 5.41, "gamma": 89.0}}}, "ground_state": {"method": "r²SCAN", "program": "dft", "energy_above_hull_meV_per_atom": 14, "magnetic_order": "none"}, "notes_on_the_results": {"notes": ["As cut, the slab has an electric field inside, from a polar cut or from charge that passes between its sides, and it wasn't relaxed. Another termination of this face needn't have one. Such a field tilts a slab's levels, and makes its energy depend on its thickness. So its figures are unreliable, and none is given as a value."], "on_the_method": {"known_error": "None applies, since it gives no value."}}, "run_times": {"this_property": ["The learned potential PET-OMat, first guess at the structure, which DFT may not use (11 atoms): 9 s on 4 vCPUs (AMD EPYC).", "The learned potential PET-OMat, screening and relaxations of candidate slabs, 6 runs (at most 128 atoms): from 56 s (1 face) to 8.3 min (14 faces) on 16 vCPUs, summing to 19 min.", "r²SCAN single point, 25 runs: from 17 s (22 atoms, 60 k-points) to 26 min (110 atoms, 54 k-points, cell with vacuum) on 16 vCPUs, summing to 2.1 h.", "r²SCAN single point, 8 runs: from 14 s (11 atoms, 80 k-points) to 58 s (33 atoms, 12 k-points, cell with vacuum) on 4 vCPUs (Intel Xeon), summing to 3.4 min.", "r²SCAN relaxation in a fixed cell, 2 runs (9 k-points, cell with vacuum, 7 steps): 33 s (33 atoms) and 47 s (55 atoms) on 16 vCPUs (Intel Xeon).", "r²SCAN single point with band energies (55 atoms, 12 k-points, bands at 20 k-points, cell with vacuum): 2.2 min on 16 vCPUs (Intel Xeon).", "r²SCAN single point with band energies, 2 runs (11 atoms, bands at 1 k-point): 10 s (45 k-points) and 11 s (60 k-points) on 4 vCPUs (Intel Xeon).", "HSE06 single point with band energies (11 atoms, 60 k-points, bands at 3 k-points): 27 s on 16 vCPUs (Intel Xeon).", "HSE06 single point (33 atoms, 4 k-points, cell with vacuum): 26 s on 16 vCPUs (Intel Xeon).", "Together these used 39 vCPU-hours.", "These runs were for 11 cuts of its faces together."]}}